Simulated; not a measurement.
{"material": "amorphous Si₅₇Al₂₄Zr₁₀B₉ oxynitride with 16% N", "nominal_atomic_percent": {"Al": 8.89, "B": 3.33, "N": 10.07, "O": 52.88, "Si": 21.12, "Zr": 3.7}, "how_its_cells_were_made": "The learned potential PET-MAD-S 1.6 cooled 6 melts of about 99 atoms (starting temperature 3800 to 4400 K) at 100 to 120 K/ps, with its pressure corrected to DFT's, to 45% of their starting temperature, and then to 300 K in a few ps. VASP, in r²SCAN+rVV10 without spin, then relaxed each glass's atoms and volume at 0 K. Springs kept the hot anions from pairing. So fast a quench leaves more disorder than a real glass has, and the composition may really crystallise or unmix.", "caution": "Some of these results are doubtful; see the notes after them.", "cell": "Number 4 of 6. One cell's values scatter about the glass's.", "atoms_in_the_cell": {"Al": 9, "B": 3, "N": 10, "O": 53, "Si": 21, "Zr": 4}, "structure": {"method": "A learned potential's quench, last relaxed in r²SCAN+rVV10 by our DFT code.", "cubic_cell_side_angstrom": 10.906, "positions_angstrom": {"Al": [[8.52, 4.95, 10.52], [4.96, 6.56, 8.29], [5.63, 0.05, 4.7], [0.56, 5.61, 1.34], [5.47, 4.93, 0.52], [2.69, 5.46, 9.88], [8.66, 1.92, 10.13], [0.14, 2.48, 6.01], [4.89, 0.06, 9.79]], "B": [[6.09, 4.79, 6.65], [10.65, 4.8, 9.62], [6.79, 7.02, 10.09]], "N": [[5.5, 3.08, 1.0], [10.33, 4.94, 0.01], [2.35, 4.3, 8.41], [9.21, 2.58, 6.19], [10.34, 10.43, 8.55], [0.92, 4.14, 5.75], [8.05, 6.53, 9.73], [6.94, 4.63, 5.4], [7.22, 3.34, 3.18], [10.63, 4.67, 8.28]], "O": [[4.25, 1.82, 9.73], [0.48, 9.85, 3.54], [3.25, 2.05, 6.33], [9.17, 6.0, 3.31], [4.22, 0.89, 4.11], [8.06, 0.65, 9.13], [0.49, 8.9, 6.79], [1.42, 6.47, 7.05], [0.14, 1.23, 2.35], [7.8, 9.31, 1.52], [1.87, 6.04, 0.35], [6.51, 8.29, 10.43], [9.08, 8.64, 3.81], [5.02, 5.58, 6.88], [0.69, 1.21, 4.97], [1.27, 9.91, 1.07], [5.45, 5.97, 2.0], [2.44, 8.13, 5.29], [4.54, 7.44, 3.95], [2.51, 3.07, 3.89], [5.7, 6.08, 10.01], [5.25, 9.74, 5.8], [6.0, 10.85, 0.21], [7.41, 4.68, 0.99], [5.67, 8.04, 7.85], [3.42, 6.99, 9.15], [9.23, 0.59, 4.21], [5.42, 10.73, 8.18], [6.86, 1.54, 5.2], [0.72, 4.73, 2.85], [2.4, 8.08, 2.71], [2.61, 5.74, 4.21], [6.91, 7.57, 3.23], [3.39, 9.15, 7.64], [8.59, 6.33, 7.13], [6.81, 10.22, 3.7], [8.18, 8.89, 8.21], [5.21, 8.74, 1.67], [4.9, 3.25, 4.76], [0.06, 7.13, 4.86], [10.28, 7.62, 8.78], [1.8, 0.82, 9.5], [8.14, 2.06, 0.86], [6.6, 4.04, 7.68], [2.77, 2.12, 0.93], [0.01, 7.58, 2.2], [3.83, 9.61, 10.17], [10.47, 1.62, 10.21], [3.88, 4.35, 10.66], [0.7, 1.93, 7.65], [8.42, 3.54, 9.42], [8.38, 10.85, 6.59], [1.48, 8.8, 9.35]], "Si": [[0.22, 8.92, 8.39], [6.49, 3.11, 4.67], [8.73, 7.35, 8.39], [5.0, 9.42, 7.32], [1.14, 4.89, 7.29], [1.08, 8.93, 2.33], [8.64, 10.44, 8.14], [8.51, 1.18, 5.57], [4.09, 2.74, 0.22], [6.38, 9.39, 0.69], [0.29, 0.93, 8.87], [5.37, 7.48, 2.61], [3.06, 8.66, 9.14], [1.09, 7.65, 6.01], [7.08, 3.02, 1.53], [1.62, 4.43, 4.17], [3.63, 2.25, 4.74], [10.82, 0.49, 3.79], [7.69, 9.07, 3.12], [10.02, 7.34, 3.6], [2.95, 7.3, 4.04]], "Zr": [[7.33, 5.41, 3.44], [8.57, 4.26, 7.34], [1.17, 0.96, 0.73], [2.8, 2.33, 8.18]]}}, "density": {"method": "The volume that VASP's r²SCAN+rVV10 gave after the learned potential's quench.", "known_error": "It was 4% from the measured density (root mean square) in 45 oxide glasses and dense films.", "g_per_cm3": 2.84}, "thermal_conductivity": {"method": "Calculated by the harmonic theory of Allen and Feldman, in r²SCAN+rVV10 without spin, by our plane-wave PAW DFT code. That relaxed the cell's atoms again at its volume, to 0.003 eV/Å, and found its force constants by perturbation theory, at 500 eV and Γ. They were interpolated to 4×4×4 wavevectors, with the long-ranged forces of the Born charges. A mode's diffusivity sums its couplings to the others by the heat flux, and we gave that sum's delta function a Gaussian's standard deviation of 1.5 meV, which is four spacings of the lower half of the modes. The modes have Bose–Einstein statistics, and the structure is frozen at every temperature. Anharmonicity, the long free paths of sound waves, any electrons' heat and a film's interfaces are left out.", "known_error": "It usually reads low, and it failed its check on films. For about 55 bulk oxide glasses at room temperature, it gave a median 0.8 of the measured value, and 0.65 to 1.1 for eight in ten. About a quarter of those were measured as diffusivities, which we multiplied by our own heat capacities. For 19 oxide and nitride films the median was 0.8 too, but that range was 0.5 to 1.6, and it predicted the changes between one laboratory's films no better than assuming none. In–Zn and In–Ga–Zn oxides read 0.45 to 0.75, and no oxide of Hf or Zr could be checked. Other temperatures are nearly unchecked, and the cold values can be much lower still, as Si₃N₄'s was at 100 K.", "at_300_k_w_per_m_k": 0.854, "along_x_y_and_z_at_300_k_w_per_m_k": [0.805, 0.88, 0.876], "by_temperature_w_per_m_k": {"100 K": 0.41, "150 K": 0.579, "200 K": 0.699, "250 K": 0.787, "300 K": 0.854, "400 K": 0.945, "500 K": 1.0, "600 K": 1.04}}, "dielectric_response": {"method": "Perturbation theory in r²SCAN+rVV10 by our DFT code, on a shifted 2×2×2 mesh, with the ions' part from the harmonic modes at Γ. One soft mode can dominate that part in a cell.", "known_error": "These weren't themselves checked against measurements. In 356 oxide cells both constants were a median 2% above those of a method in VASP, whose static constant erred by about 25% against measured oxides. That one was 1.6 to 1.8 times too high for five of nine films with much La or Zr, and only 0.4 to 0.6 of the four highest measured constants, those of Nb₂O₅, SrTa₂O₆, LaLuO₃ and a bismuth borate.", "electronic_dielectric_constant": 2.81, "static_dielectric_constant": 6.28, "mean_born_charges_e": {"Al": 2.72, "B": 1.93, "N": -2.14, "O": -1.78, "Si": 3.28, "Zr": 4.16}}, "notes_on_the_results": {"caution": ["In this cell, as last relaxed in r²SCAN+rVV10 by our DFT code, boron has only two neighbours within 2 Å at 1 of 3 sites. The learned potential's fast quench often leaves such atoms, which a real glass needn't have. In r²SCAN+rVV10, cells with them typically have a harmonic mode at 1,800 to 2,100 cm⁻¹, which cells without them lack."]}, "run_times": ["r²SCAN+rVV10 relaxation, perturbation theory with a field and Allen–Feldman sums in our DFT code (100 atoms): 471 s on 16 vCPUs (AMD EPYC)."]}